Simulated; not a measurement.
{"material": "amorphous Al₀.₈Si₀.₂N₁.₀₇ on monolayer WSe₂", "family": "amorphous insulators on monolayer channels", "design": {"channel": "WSe2", "host": "Al", "guest": "Si", "share": 0.2, "nitrogen": 1}, "what": "one cell of amorphous Al₀.₈Si₀.₂N₁.₀₇", "formula": "Al48N64Si12", "method": "Quenched from the melt with the learned potential PET-MAD, which also gave the vibrations, and relaxed with its cell in r²SCAN (our DFT code). The gap with vibrations is from one snapshot, so its difference from the gap at rest is noisy. A gap is at Γ. It passes over one filled level for every 20 anions, and up to as many empty ones that are spread over fewer than ten atoms. The optical permittivity is from r²SCAN in VASP.", "check_against_measurements": {"summary": "This method failed its check, against 20 barriers for holes by photoemission on MoS₂ and WS₂ of one or more layers. A change of insulator was 1.31 eV off (root mean square), where 0.5 was allowed and predicting no change gives 1.28. The values were 1.0 eV off, and the worst, one each of TiO₂ and ZnO, 2.5 eV. Three changes of channel on silica were 0.95 eV off, against 0.57. Six conduction edges by internal photoemission were from 0.4 eV too low to 1.4 eV too high. These figures are from before hydrogen was tethered to the anions in the melt. The channel's gap, which the barrier for electrons subtracts, is unchecked, as are the density, the permittivity and the bonds.", "properties": {}}, "caveats": ["By our own rule, a cell is partly crystallised if its cations' strongest Bragg peak is over half a perfect crystal's. Glassy ones have 0.15 to 0.4 of it, and some lie between.", "The hybrid's gaps of these glasses can miss those of real films by about 2 eV either way. Silica's is 9.9 eV against a measured 8.9 (Afanas'ev and Stesmans, 2000)."], "quench_ps": 13.8, "partly_crystallised": false, "gap_ev": {"r2scan": 2.931, "hse06": 3.722, "dielectric_dependent_pbe0": 4.278, "dielectric_dependent_pbe0_with_vibrations": 4.11}, "cations": {"Al": {"anions_around": 4.104, "median_bond_angstrom": 1.902}, "Si": {"anions_around": 3.917, "median_bond_angstrom": 1.735}}, "largest_force_left_ev_angstrom": 0.056, "structure_from_learned_potential": {"lattice_angstrom": [[11.105, 0.0, 0.0], [0.0, 11.105, 0.0], [0.0, 0.0, 11.105]], "sites_fractional": [["Al", 0.0451, 0.7417, 0.0882], ["N", 0.4124, 0.1606, 0.6943], ["Si", 0.3569, 0.1214, 0.5338], ["N", 0.1662, 0.2141, 0.2646], ["Al", 0.3863, 0.3684, 0.62], ["Al", 0.1862, 0.5876, 0.2166], ["N", 0.8914, 0.1687, 0.4061], ["Al", 0.7963, 0.4483, 0.2596], ["Al", 0.9371, 0.464, 0.7606], ["Al", 0.9065, 0.7408, 0.3213], ["Al", 0.6741, 0.3892, 0.7114], ["N", 0.9075, 0.3177, 0.2243], ["N", 0.9366, 0.2821, 0.7487], ["N", 0.3044, 0.5866, 0.3449], ["Si", 0.233, 0.5026, 0.7682], ["Al", 0.4827, 0.4613, 0.8473], ["Al", 0.1681, 0.7877, 0.8195], ["N", 0.6339, 0.774, 0.4183], ["Al", 0.5334, 0.9122, 0.9166], ["Al", 0.9252, 0.9818, 0.2139], ["N", 0.7827, 0.4782, 0.8183], ["Al", 0.168, 0.0513, 0.1725], ["N", 0.0511, 0.3037, 0.5082], ["N", 0.5288, 0.6406, 0.2121], ["N", 0.2874, 0.8722, 0.7469], ["Si", 0.8028, 0.2117, 0.2872], ["N", 0.6834, 0.9625, 0.9924], ["Al", 0.1898, 0.0703, 0.3897], ["N", 0.5469, 0.4145, 0.6041], ["N", 0.0957, 0.4431, 0.8259], ["Si", 0.6419, 0.6492, 0.3213], ["N", 0.5861, 0.5316, 0.4073], ["N", 0.7946, 0.2089, 0.9647], ["Al", 0.3813, 0.7121, 0.2402], ["N", 0.5392, 0.8887, 0.7527], ["N", 0.7383, 0.7087, 0.9587], ["N", 0.7175, 0.4661, 0.0841], ["N", 0.2496, 0.5036, 0.6083], ["N", 0.9099, 0.8559, 0.0933], ["Al", 0.5508, 0.2727, 0.2205], ["Al", 0.7043, 0.6368, 0.7968], ["N", 0.1052, 0.9623, 0.2989], ["N", 0.5354, 0.6077, 0.7817], ["Al", 0.6551, 0.3889, 0.4664], ["Al", 0.7511, 0.7712, 0.5543], ["Al", 0.2915, 0.8561, 0.0387], ["Si", 0.7666, 0.0724, 0.9081], ["Al", 0.8504, 0.5681, 0.5322], ["Al", 0.3534, 0.6484, 0.9745], ["Al", 0.2379, 0.9034, 0.5939], ["N", 0.0668, 0.7078, 0.2586], ["N", 0.4252, 0.7972, 0.9572], ["Si", 0.912, 0.9137, 0.7292], ["N", 0.8446, 0.9068, 0.3414], ["N", 0.4171, 0.3644, 0.2403], ["Al", 0.3073, 0.2267, 0.8255], ["N", 0.9947, 0.5548, 0.6216], ["N", 0.3064, 0.2437, 0.0156], ["Al", 0.4301, 0.7496, 0.7526], ["Al", 0.5831, 0.5698, 0.0732], ["N", 0.8225, 0.4427, 0.4331], ["N", 0.7191, 0.6188, 0.6209], ["N", 0.2721, 0.6996, 0.116], ["N", 0.8016, 0.1008, 0.1845], ["Al", 0.651, 0.0444, 0.1411], ["Al", 0.8816, 0.3085, 0.5084], ["N", 0.1648, 0.7598, 0.5134], ["Al", 0.1062, 0.4448, 0.5635], ["Al", 0.9143, 0.2108, 0.0801], ["N", 0.6756, 0.295, 0.3185], ["N", 0.4019, 0.9664, 0.5562], ["N", 0.7034, 0.0998, 0.7673], ["Si", 0.8262, 0.1812, 0.6977], ["Al", 0.8559, 0.0229, 0.4796], ["N", 0.4287, 0.6999, 0.5764], ["Al", 0.2902, 0.6362, 0.5099], ["N", 0.7521, 0.2792, 0.6046], ["Al", 0.5544, 0.5849, 0.5984], ["Al", 0.6633, 0.9581, 0.6722], ["N", 0.585, 0.9584, 0.2632], ["Al", 0.0245, 0.264, 0.3404], ["Al", 0.419, 0.9818, 0.2699], ["Si", 0.0578, 0.2847, 0.8462], ["N", 0.0304, 0.8124, 0.7134], ["Al", 0.4494, 0.5075, 0.319], ["N", 0.9255, 0.0581, 0.6412], ["Al", 0.0803, 0.1599, 0.6352], ["Al", 0.0716, 0.4741, 0.999], ["N", 0.3415, 0.391, 0.7879], ["Al", 0.3528, 0.3977, 0.0846], ["N", 0.1539, 0.186, 0.7851], ["Al", 0.4597, 0.8306, 0.4768], ["N", 0.787, 0.6318, 0.2523], ["N", 0.1335, 0.8473, 0.975], ["N", 0.4455, 0.5092, 0.0042], ["N", 0.0302, 0.0821, 0.0914], ["Al", 0.8214, 0.6052, 0.0672], ["Si", 0.0272, 0.7189, 0.5868], ["N", 0.3544, 0.1006, 0.3632], ["Al", 0.1575, 0.2813, 0.1021], ["N", 0.1892, 0.0645, 0.552], ["N", 0.3223, 0.0048, 0.1186], ["N", 0.352, 0.8395, 0.3371], ["N", 0.2554, 0.6378, 0.8358], ["Al", 0.1697, 0.8132, 0.3462], ["N", 0.7821, 0.846, 0.6973], ["N", 0.4525, 0.0684, 0.9022], ["N", 0.1939, 0.4489, 0.1168], ["Al", 0.3209, 0.2624, 0.3378], ["N", 0.9806, 0.6001, 0.0345], ["N", 0.5906, 0.3306, 0.8485], ["Al", 0.5472, 0.1767, 0.8015], ["Si", 0.403, 0.1204, 0.0393], ["Si", 0.7957, 0.8487, 0.987], ["N", 0.5299, 0.1557, 0.1171], ["N", 0.9049, 0.723, 0.4895], ["Al", 0.7277, 0.3631, 0.9441], ["Si", 0.6843, 0.915, 0.3692], ["Al", 0.4055, 0.9892, 0.7306], ["Al", 0.0139, 0.9583, 0.9864], ["N", 0.8857, 0.9622, 0.88], ["N", 0.0295, 0.3072, 0.9974], ["N", 0.3332, 0.2766, 0.499], ["N", 0.6977, 0.9814, 0.5098]]}, "structure_after_r2scan": {"lattice_angstrom": [[10.975, -0.167, 0.232], [-0.167, 10.906, -0.076], [0.232, -0.076, 11.441]], "sites_fractional": [["Al", 0.0404, 0.7388, 0.09], ["N", 0.4228, 0.1699, 0.7171], ["Si", 0.3532, 0.1064, 0.501], ["N", 0.1707, 0.2164, 0.2674], ["Al", 0.4149, 0.3211, 0.6337], ["Al", 0.1785, 0.5828, 0.2154], ["N", 0.8878, 0.1674, 0.4028], ["Al", 0.8076, 0.4444, 0.2873], ["Al", 0.9372, 0.4709, 0.762], ["Al", 0.9058, 0.7393, 0.3287], ["Al", 0.6792, 0.3843, 0.7088], ["N", 0.9178, 0.3236, 0.2291], ["N", 0.9325, 0.2866, 0.7558], ["N", 0.2909, 0.5816, 0.3421], ["Si", 0.2371, 0.5064, 0.7599], ["Al", 0.4838, 0.4678, 0.8438], ["Al", 0.1688, 0.7924, 0.82], ["N", 0.627, 0.7724, 0.4105], ["Al", 0.531, 0.9144, 0.9124], ["Al", 0.931, 0.9845, 0.2145], ["N", 0.7792, 0.4958, 0.8087], ["Al", 0.1748, 0.0521, 0.1743], ["N", 0.0503, 0.3012, 0.5075], ["N", 0.5243, 0.6361, 0.2152], ["N", 0.2843, 0.882, 0.7403], ["Si", 0.8058, 0.2127, 0.2875], ["N", 0.6868, 0.9574, 0.9964], ["Al", 0.1742, 0.0758, 0.383], ["N", 0.5584, 0.4084, 0.6047], ["N", 0.0946, 0.4517, 0.8262], ["Si", 0.6332, 0.6429, 0.3221], ["N", 0.5702, 0.5271, 0.4075], ["N", 0.7894, 0.2106, 0.9721], ["Al", 0.3767, 0.7092, 0.2357], ["N", 0.5334, 0.8913, 0.7512], ["N", 0.7099, 0.6944, 0.0188], ["N", 0.6887, 0.4476, 0.0865], ["N", 0.2395, 0.511, 0.6087], ["N", 0.9072, 0.8597, 0.0921], ["Al", 0.584, 0.3185, 0.1805], ["Al", 0.7024, 0.6483, 0.7631], ["N", 0.0996, 0.9592, 0.2942], ["N", 0.5335, 0.6148, 0.7718], ["Al", 0.6444, 0.3889, 0.4605], ["Al", 0.7494, 0.7824, 0.5514], ["Al", 0.291, 0.8565, 0.0406], ["Si", 0.778, 0.0693, 0.911], ["Al", 0.8472, 0.5727, 0.5353], ["Al", 0.3494, 0.6488, 0.9713], ["Al", 0.2358, 0.9029, 0.5923], ["N", 0.0605, 0.7048, 0.2589], ["N", 0.4256, 0.798, 0.9618], ["Si", 0.9165, 0.9134, 0.7371], ["N", 0.8444, 0.9068, 0.338], ["N", 0.4238, 0.3672, 0.227], ["Al", 0.3061, 0.232, 0.8329], ["N", 0.9875, 0.5585, 0.6215], ["N", 0.3077, 0.2416, 0.0127], ["Al", 0.4202, 0.7474, 0.7457], ["Al", 0.5789, 0.5856, 0.0666], ["N", 0.82, 0.439, 0.4472], ["N", 0.7077, 0.6271, 0.6014], ["N", 0.2673, 0.6983, 0.1164], ["N", 0.809, 0.1034, 0.1831], ["Al", 0.6525, 0.0571, 0.1422], ["Al", 0.8775, 0.3014, 0.511], ["N", 0.1644, 0.7629, 0.5095], ["Al", 0.1005, 0.4453, 0.5675], ["Al", 0.9117, 0.2127, 0.0795], ["N", 0.681, 0.3045, 0.3112], ["N", 0.408, 0.9705, 0.5491], ["N", 0.7103, 0.0941, 0.7781], ["Si", 0.8319, 0.1758, 0.7024], ["Al", 0.8621, 0.0195, 0.4792], ["N", 0.4236, 0.7003, 0.5719], ["Al", 0.285, 0.6335, 0.5058], ["N", 0.7552, 0.264, 0.6133], ["Al", 0.5445, 0.5809, 0.5917], ["Al", 0.6702, 0.9529, 0.6847], ["N", 0.5914, 0.9695, 0.2692], ["Al", 0.0289, 0.2712, 0.341], ["Al", 0.421, 0.9773, 0.2637], ["Si", 0.0554, 0.2889, 0.8427], ["N", 0.0333, 0.8113, 0.7149], ["Al", 0.4393, 0.5064, 0.3145], ["N", 0.9281, 0.0542, 0.6359], ["Al", 0.0856, 0.1571, 0.6335], ["Al", 0.0699, 0.4728, 0.9987], ["N", 0.3437, 0.3953, 0.7808], ["Al", 0.3507, 0.3996, 0.0833], ["N", 0.1544, 0.1921, 0.7779], ["Al", 0.4595, 0.8271, 0.4694], ["N", 0.7859, 0.6183, 0.2638], ["N", 0.1325, 0.8458, 0.977], ["N", 0.443, 0.5143, 0.9979], ["N", 0.0409, 0.0883, 0.094], ["Al", 0.8117, 0.5847, 0.0907], ["Si", 0.0278, 0.7209, 0.5881], ["N", 0.3434, 0.0912, 0.3504], ["Al", 0.1504, 0.2726, 0.0973], ["N", 0.1892, 0.0612, 0.5405], ["N", 0.3286, 0.0041, 0.1212], ["N", 0.352, 0.8359, 0.3354], ["N", 0.2648, 0.6459, 0.8283], ["Al", 0.1682, 0.8114, 0.3457], ["N", 0.7824, 0.8323, 0.7141], ["N", 0.4646, 0.0667, 0.9145], ["N", 0.1878, 0.446, 0.1137], ["Al", 0.3387, 0.2586, 0.3294], ["N", 0.97, 0.5936, 0.0406], ["N", 0.5926, 0.335, 0.8466], ["Al", 0.5536, 0.1741, 0.8176], ["Si", 0.4122, 0.125, 0.0431], ["Si", 0.7701, 0.833, 0.0328], ["N", 0.5365, 0.17, 0.1194], ["N", 0.9081, 0.7321, 0.4926], ["Al", 0.7229, 0.3642, 0.9412], ["Si", 0.6851, 0.9136, 0.3685], ["Al", 0.4094, 0.9962, 0.7188], ["Al", 0.0147, 0.9621, 0.9861], ["N", 0.9104, 0.9907, 0.8708], ["N", 0.0299, 0.3046, 0.9914], ["N", 0.3638, 0.2648, 0.4926], ["N", 0.708, 0.9574, 0.5213]]}, "run_times": ["r²SCAN and HSE06 on the channel in our DFT code, 2 runs (3 to 12 atoms): 24 to 45 s each on 16 vCPUs (AMD EPYC, Intel Xeon).", "melt, quench and vibrations of the glass with PET-MAD, 6 runs (124 atoms): 2,650 to 3,877 s each on 4 vCPUs (AMD EPYC).", "r²SCAN relaxation of the glass in our DFT code, 6 runs (124 atoms): 91 to 128 s each on 16 vCPUs (AMD EPYC, Intel Xeon).", "levels of the glass in our DFT code, once with HSE06 and twice with dielectric-dependent PBE0, 6 runs (124 atoms): 91 to 325 s each on 16 vCPUs (AMD EPYC).", "melt and quench of the film with PET-MAD, 16 runs (176 atoms): 1,138 to 3,242 s each on 4 vCPUs (AMD EPYC, Intel Xeon).", "relaxation of the sheet on the film with PET-MAD and D3, 16 runs (212 atoms): 374 to 795 s each on 4 vCPUs (AMD EPYC, Intel Xeon).", "r²SCAN+rVV10 relaxation of the stack in our DFT code, 16 runs (212 atoms): 62 to 147 s each on 16 vCPUs (AMD EPYC, Intel Xeon)."]}